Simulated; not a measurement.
{"formula": "Fe2Cr3O12", "space_group": "P-1", "property": "band gap", "method": {"name": "HSE06, without phonons or spin–orbit coupling", "program": "dft", "known_error": "In our tests on 44 magnetic insulators of 3d metals, HSE06 missed the measured gap, mostly an edge of absorption, by 0.7 eV on average, and was usually too wide."}, "notes": ["HSE06's band edges were sought on its k-mesh, at points where the ground state's bands lie at or near their edges, and where its own levels pointed to a narrower gap. So a place that symmetry doesn't fix is usually taken from those bands, and is only rough.", "Excitations within a partly filled d shell can absorb light far below this gap.", "Coordinates of k are in the reciprocal axes of the conventional cell.", "The remaining notes are on the crystal's structure and ground state.", "r²SCAN+U can choose the wrong magnetic order, or give one to a crystal that really has none."], "values": {"band_gap_eV": 3.12, "gap_type": "indirect", "valence_top_at": "zone-boundary point k = (0.5, 0, −0.5)", "conduction_bottom_at": "Γ", "least_direct_gap_eV": 3.16, "least_direct_gap_at": "near k = (0.43, 0.11, −0.12)", "sizes_of_the_largest_moments_within_atomic_spheres_μB": {"Fe": 3.98, "O": 0.1}}, "structure": {"cell": {"a": 6.588, "b": 8.327, "c": 9.811, "alpha": 108.18, "beta": 104.91, "gamma": 103.09}, "sites": [["Fe", "2i", 0.0548, 0.2095, 0.0165], ["Fe", "2i", 0.3708, 0.9553, 0.6082], ["Cr", "2i", 0.1254, 0.1115, 0.3406], ["Cr", "2i", 0.2184, 0.6603, 0.2551], ["Cr", "2i", 0.3992, 0.742, 0.8679], ["O", "2i", 0.0162, 0.6992, 0.1449], ["O", "2i", 0.0834, 0.0548, 0.1507], ["O", "2i", 0.1006, 0.9934, 0.6398], ["O", "2i", 0.1782, 0.3174, 0.4166], ["O", "2i", 0.1935, 0.4477, 0.1858], ["O", "2i", 0.2144, 0.7203, 0.4304], ["O", "2i", 0.2347, 0.804, 0.9613], ["O", "2i", 0.2965, 0.5362, 0.766], ["O", "2i", 0.3383, 0.0525, 0.4298], ["O", "2i", 0.3465, 0.2104, 0.0096], ["O", "2i", 0.4226, 0.8547, 0.7546], ["O", "2i", 0.4555, 0.7829, 0.261]], "relaxed_in": "r²SCAN+U (U = 2.5 eV on Fe and 1 eV on Cr)", "starting_structure": "a calculated one from the Materials Project"}, "ground_state": {"method": "r²SCAN+U", "program": "dft", "energy_above_hull_meV_per_atom": 25, "band_gap_eV": 2.14, "magnetic_order": "antiferromagnetic"}, "notes_on_the_results": {"notes": ["The remaining notes are on the crystal's structure and ground state.", "The crystal lies 25 meV per atom above another structure of this formula, one from the Materials Project in space group Pbcn."]}, "run_times": {"this_property": ["HSE06 single point with band energies (34 atoms, 20 k-points, bands at 8 k-points, spin-polarised): 2.0 min on 16 vCPUs (AMD EPYC)."]}}